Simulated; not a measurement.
{"formula": "Au2GaBi2", "space_group": "C2/m", "property": "electric field gradients and quadrupole couplings", "method": {"name": "r²SCAN", "program": "dft", "known_error": "These runs use's own PAW data, which differ from the ground state's."}, "notes": ["Spin–orbit coupling is left out, which can move the gradients at and beside Au and Bi. In our tests it moved some heavy elements' by next to nothing, and Bi's in Bi₂Se₃ by over half."], "caution": "Some of these results are doubtful; see the notes after them.", "structure": {"cell": {"a": 13.341, "b": 3.998, "c": 10.791, "beta": 124.57}, "sites": [["Au", "4i", 0.0301, 0, 0.1528], ["Au", "4i", 0.1073, 0, 0.502], ["Ga", "4i", 0.2444, 0, 0.3973], ["Bi", "4i", 0.3355, 0, 0.904], ["Bi", "4i", 0.43, 0, 0.2641]], "relaxed_in": "r²SCAN", "starting_structure": "a calculated one from the Alexandria database"}, "values": {"sites": {"Au1": {"Vzz_1e21_V_per_m2": 3.78, "asymmetry": 0.44, "isotope": "197Au", "quadrupole_coupling_size_MHz": 50.0, "highest_NQR_line_MHz": 25.8}, "Au2": {"Vzz_1e21_V_per_m2": -16.3, "asymmetry": 0.3, "isotope": "197Au", "quadrupole_coupling_size_MHz": 216, "highest_NQR_line_MHz": 109}, "Ga": {"Vzz_1e21_V_per_m2": 4.32, "asymmetry": 0.73, "isotope": "69Ga", "quadrupole_coupling_size_MHz": 17.9, "highest_NQR_line_MHz": 9.7}, "Bi1": {"Vzz_1e21_V_per_m2": -17.8, "asymmetry": 0.81, "Vzz_axis": "at 43° to its shortest bond (to Au)", "isotope": "209Bi", "quadrupole_coupling_size_MHz": 182, "highest_NQR_line_MHz": 28.7}, "Bi2": {"Vzz_1e21_V_per_m2": -16.5, "asymmetry": 0.23, "Vzz_axis": "at 70° to its shortest bond (to Au)", "isotope": "209Bi", "quadrupole_coupling_size_MHz": 169, "highest_NQR_line_MHz": 28.0}}}, "ground_state": {"method": "r²SCAN", "program": "dft", "energy_above_hull_meV_per_atom": 86, "magnetic_order": "none"}, "notes_on_the_results": {"notes": ["The gradients are for atoms at rest. Vzz is the tensor's principal value of largest size. A coupling is the size of eQVzz/h, for the isotope's tabulated quadrupole moment Q (Stone, IAEA, INDC(NDS)-0833, 2021, and for Bi arXiv:2503.19488). A site's number counts its element's sites in the structure's order.", "By Löwdin's projections in the DFT code, Bi1's p orbital along the axis of Vzz holds 1.07 electrons, and the two across it 1.01 each on average; Bi2's p orbital along the axis of Vzz holds 1.07 electrons, and the two across it 1.06 each on average. These counts move charge from anions to cations, so they compare only between sites with like neighbours, and to about 0.03 electron. In our tests an imbalance of under 0.2 electron followed the gradient poorly.", "The gradient at Au1 and Au2 is less sure than the known error says. Those of linear gold(I) were 11 to 38% too small, and those of square-planar gold(III) up to 1.9 mm/s off, most of all where the measured one is near zero.", "At Au1, Au2 and Ga, a coarser mesh of k-points may change the gradient by up to a quarter, or by 0.04 × 10²¹ V/m² where it is small.", "Where the asymmetry is near 1, Vzz's sign and axis say little.", "The remaining notes are on the crystal's structure and ground state.", "The crystal's relaxation moved far from the starting structure."]}, "run_times": {"this_property": ["r²SCAN single point with electric field gradients (10 atoms, 1,701 k-points): 87 s on 16 vCPUs (Intel Xeon).", "r²SCAN single point with electric field gradients on a coarser k-mesh as a check (10 atoms, 864 k-points): 27 s on 16 vCPUs (Intel Xeon).", "r²SCAN single point (10 atoms, 384 k-points): 23 s on 16 vCPUs (Intel Xeon).", "Together these used 37 vCPU-minutes."]}}